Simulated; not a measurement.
{"title": "Diffusion of K through Ru, by vacancies", "series": ["Guests in Ru, on the host's site", "K in elemental metals, on the host's site"], "method": "Plane-wave PAW DFT in our DFT code, in a neutral periodic cell of the ideal crystal, of fixed size, at 0 K, with no zero-point energy or spin–orbit coupling. The learned potential PET-OMat-S 1.0 proposed starting structures, and gives none of the values. r²SCAN relaxed them with quicker settings: a 3×3×2 k-mesh, a smearing of 0.2 eV, coarser grids, larger cores for a host's late metals, and plane waves that fade out around 390 eV. r²SCAN's energies are single points at those structures, on a 6×6×5 mesh (interpolated from a coarser one) with that cutoff at 450 eV and a search for lower electronic and magnetic states, and are extrapolated from a smearing of 0.1 eV to none. PBEsol, RPBE and optB86b-vdW gave single points on the coarse mesh, with spin only where r²SCAN has moments and with those structures stretched to each one's own lattice, and take r²SCAN's correction for the mesh.", "search": "The potential found 7 forms and tried 35 paths between them. r²SCAN then made 8 relaxations, screened the saddles that could matter by single points, and made 6 climbing-image elastic bands, from bent starts. No saddle's vibrations were calculated. The search allows one vacancy, within 4.8 Å of the guest, and at most one host atom on a wrong site, so it leaves out clusters of vacancies. This is diffusion through the perfect lattice, while in a real film grain boundaries are often much faster.", "definitions": "The migration barrier is the highest saddle of the lowest path found on which the guest can travel without end, over the defect's lowest form. The pair has to travel as a whole, so the vacancy must also get round the guest, or leave it and come back. A binding energy is positive where the two attract. The activation energies are the highest saddle over the lone guest on its site, with and without the cost of making the vacancy, and hold at low temperature while few guests are paired. But where a vacancy costs less than the binding energy, most guests on these sites are paired in equilibrium, so the one with equilibrium vacancies counts from the pair, and equals the migration barrier. Clusters aren't allowed for. A guest that prefers another sort of site has to pay that difference too. A removed host atom joins the host. A relaxation volume is by how much the defect would swell the crystal at a fixed shape (which the bulk modulus also assumes), and directions are on the conventional cell's three axes.", "known_errors": "Against measurements, the main method's activation energies were 7% off on average (0.23 eV, and at worst 32% too low, for Pt in Pt) for self-diffusion in 9 metals, and 6% off on average (0.22 eV, and at worst 17% too high, for Al in Zr) for 14 solutes in Ni, W, Ti and Zr. Differences between guests in one host were off by 0.28 eV, which is 74% of their mean size, and 10 of the 11 over 0.3 eV had the right sign. That misses our mark for the differences. The barrier wasn't checked apart from the other terms. In tests, a final mesh 1.6 times as dense moved 9 barriers by 0.01 eV on average (0.4% of their size, and 0.03 eV at most), and 21 vacancies' formation energies by 0.03 eV on average (1.4% of their size, and 0.13 eV at most). Cells of twice the size moved 14 barriers by 0.09 eV on average (3.0% of their size, and 0.39 eV at most), and 12 vacancies' formation energies by 0.07 eV on average (2.3% of their size, and 0.29 eV at most). VASP in our DFT code's place moved 7 barriers by 0.01 eV on average (0.3% of their size, and 0.02 eV at most), and 4 vacancies' formation energies by 0.01 eV on average (0.3% of their size, and 0.02 eV at most). The search can miss a lower path or form. Of 53 routes that a test searched again, twice as hard and with other potentials, 4 ended with a saddle or a resting form over 0.1 eV lower, and 2 with one that much higher, by up to 23% of the barrier. Binding energies are less sure in proportion. The denser mesh moved 7 of them by 0.03 eV on average (9% of their size, and 0.06 eV at most), and the larger cells moved 10 by 0.04 eV (10%, and 0.14 eV at most).", "host": {"name": "Ru", "structure": "hexagonal close-packed", "space_group": "P6_3/mmc (194)", "r²SCAN lattice constants, Å": [2.704, 2.704, 4.263], "r²SCAN bulk modulus, GPa": 338, "supercell": "96 sites, at least 10.82 Å from their images"}, "values": {"migration barrier, eV": {"r²SCAN": 2.68, "PBEsol": 2.79, "RPBE": 2.45, "optB86b-vdW": 2.6}, "vacancy's formation energy, eV": {"r²SCAN": 2.82, "PBEsol": 3.04, "RPBE": 2.65, "optB86b-vdW": 2.93}, "activation energy with equilibrium vacancies, eV": {"r²SCAN": 3.9, "PBEsol": 4.22, "RPBE": 3.62, "optB86b-vdW": 4.02}, "binding energy of the lowest pair, eV": {"r²SCAN": 1.59, "PBEsol": 1.61, "RPBE": 1.48, "optB86b-vdW": 1.51}, "activation energy at a fixed concentration of vacancies, eV": {"r²SCAN": 1.08, "PBEsol": 1.18, "RPBE": 0.97, "optB86b-vdW": 1.08}, "r²SCAN binding energy of a pair 4.68 Å apart, partly with the quicker settings, eV": 0.09, "the path's highest hop that moves the guest": {"in which": "an atom of Ru moves 2.45 Å and the guest moves 1.29 Å", "its top over the lowest pair, eV": {"r²SCAN": 2.68, "PBEsol": 2.79, "RPBE": 2.45, "optB86b-vdW": 2.6}}, "directions": "That barrier is for travel in all three dimensions.", "agreement": "r²SCAN, PBEsol, RPBE and optB86b-vdW put the migration barrier from 2.45 to 2.79 eV, a spread of 13% of r²SCAN's value."}, "rates": {"about": "Each is log₁₀ of a rate in s⁻¹, as ν exp(−E/kT) with that functional's energy. ν is 4.3 THz, the frequency in a sine-shaped well of the limiting hop's r²SCAN height, length and mass. That leaves out the entropy and the number of equivalent hops, which can add two or more decades, and an error of 0.1 eV is 0.75 decades at 400 °C.", "one pair's passages over the highest saddle": {"100 °C": {"r²SCAN": -23.5, "PBEsol": -25.1, "RPBE": -20.5, "optB86b-vdW": -22.4}, "400 °C": {"r²SCAN": -7.4, "PBEsol": -8.3, "RPBE": -5.7, "optB86b-vdW": -6.8}, "800 °C": {"r²SCAN": 0.1, "PBEsol": -0.5, "RPBE": 1.1, "optB86b-vdW": 0.4}}, "one guest atom's, with equilibrium vacancies": {"100 °C": {"r²SCAN": -40.1, "PBEsol": -44.4, "RPBE": -36.3, "optB86b-vdW": -41.6}, "400 °C": {"r²SCAN": -16.6, "PBEsol": -19.0, "RPBE": -14.5, "optB86b-vdW": -17.4}, "800 °C": {"r²SCAN": -5.7, "PBEsol": -7.2, "RPBE": -4.4, "optB86b-vdW": -6.2}}}, "the lowest form, in r²SCAN": {"form": "The guest lies off the sites, 1.31 Å from the nearest. Empty sites: Ru (1.3 Å from the guest), Ru (1.3 Å from the guest).", "guest's nearest atoms' distances, Å": {"Ru": [2.51, 2.51, 2.51, 2.51, 3.05, 3.05, 3.05, 3.05]}, "guest's Bader charge, e": 0.51, "guest's Bader volume, Å³": 12.8, "guest's moment, μB": 0.0, "relaxation volume, Å³": 3.8, "atoms around the guest (x y z from it, Å)": "Ru 2.19 0.41 -1.16; Ru 0.75 -2.10 -1.16; Ru -0.74 2.10 1.17; Ru -2.19 -0.41 1.17; Ru 0.71 2.77 -1.06; Ru -2.04 -2.00 -1.06; Ru 2.05 1.99 1.07; Ru -0.70 -2.77 1.07; Ru 0.70 -0.40 -3.20; Ru -0.69 0.40 3.21"}, "the highest saddle, in r²SCAN": {"on a hop in which": "an atom of Ru moves 2.45 Å and the guest moves 1.29 Å", "guest's nearest atoms' distances, Å": {"Ru": [2.62, 2.63, 2.64, 2.68, 2.76, 2.79, 2.94, 2.97, 2.98, 3.0, 3.12, 3.14]}, "guest's Bader charge, e": 0.51, "guest's Bader volume, Å³": 12.0, "guest's moment, μB": 0.0, "relaxation volume, Å³": 6.8, "atoms around the guest (x y z from it, Å)": "Ru 0.95 -0.87 -2.28; Ru 0.86 -0.88 2.32; Ru 0.95 2.47 0.01; Ru 0.98 -2.49 0.02; Ru -0.45 1.59 -2.22; Ru -0.47 1.60 2.24; Ru -1.80 -0.81 -2.19; Ru -1.83 -0.80 2.20; Ru -1.81 2.36 0.01; Ru -1.81 -2.40 0.01; Ru 2.92 -0.40 1.02; Ru -3.14 -0.02 0.01; Ru 2.24 1.51 -2.12"}, "path": {"about": "Energies here are r²SCAN's with the quicker settings, over form A, which is the lowest with the final ones. These hops can be repeated without end, and each round advances the guest by 2.13 Å along [0 0 1] on average.", "forms": {"A": {"energy, eV": 0.0, "form": "The guest lies off the sites, 1.31 Å from the nearest. Empty sites: Ru (1.3 Å from the guest), Ru (1.3 Å from the guest)."}, "B": {"energy, eV": 1.43, "form": "The guest is on a site of Ru, 0.05 Å from its centre. Empty site: Ru (4.6 Å from the guest)."}, "C": {"energy, eV": 0.28, "form": "The guest lies off the sites, 1.34 Å from the nearest. Empty sites: Ru (1.3 Å from the guest), Ru (1.4 Å from the guest)."}}, "hops": [{"from": "A", "to": "B", "in which": "an atom of Ru moves 2.59 Å and the guest moves 1.29 Å", "top, eV": 2.67}, {"from": "B", "to": "C", "in which": "an atom of Ru moves 2.45 Å and the guest moves 1.29 Å", "top, eV": 2.84}, {"from": "C", "to": "B", "in which": "an atom of Ru moves 2.45 Å and the guest moves 1.29 Å", "top, eV": 2.84}, {"from": "B", "to": "A", "in which": "an atom of Ru moves 2.59 Å and the guest moves 1.29 Å", "top, eV": 2.67}]}, "run_times": ["r²SCAN relaxation of the perfect supercell, in our DFT code (96 atoms): 94 s on 16 vCPUs (AMD EPYC).", "r²SCAN single points at the full cutoff, on the fine mesh with a search for lower electronic states, and on the coarse mesh, in our DFT code, 2 runs (95 to 96 atoms): 882 to 1,475 s each on 16 vCPUs (AMD EPYC).", "single points in PBEsol, RPBE, optB86b-vdW, in our DFT code, 2 runs (95 to 96 atoms): 179 to 190 s each on 8 vCPUs (AMD EPYC).", "relaxations of a reference crystal or molecule in each functional, in our DFT code, 4 runs (2 atoms): 6 to 15 s each on 8 vCPUs (AMD EPYC).", "a search for forms and paths with the learned potential PET-OMat-S 1.0, which only proposes structures (95 atoms): 227 s on 8 vCPUs (AMD EPYC).", "a stretch of the search for the lowest path, which is many r²SCAN relaxations and elastic bands, in our DFT code (95 atoms): 137 s on one H100.", "r²SCAN single points at the full cutoff, on the fine mesh with a search for lower electronic states, and on the coarse mesh, in our DFT code, 6 runs (95 to 96 atoms): 35 to 71 s each on one H100.", "single points in PBEsol, RPBE, optB86b-vdW, in our DFT code, 2 runs (95 to 96 atoms): 13 to 39 s each on one H100.", "a search for single sites' forms with the learned potential PET-OMat-S 1.0, which only proposes structures, 2 runs (95 to 96 atoms): 33 to 113 s each on 4 vCPUs (AMD EPYC, Intel Xeon).", "r²SCAN relaxations of one site, in our DFT code, 2 runs (95 to 96 atoms): 80 to 192 s each on 8 vCPUs (AMD EPYC, Intel Xeon 6975P-C)."]}